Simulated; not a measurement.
{"material": "Fe(110) on YTaO₄(010) (M′-fergusonite structure)", "family": "metal films on oxides and halides", "design": {"metal": "Fe(110)", "substrate": "YTaO4(010)"}, "interface": "Fe(110) on YTaO₄(010) (M′-fergusonite structure)", "metal_structure": "bcc", "model": "A clean film on a clean face, at 0 K. It is strained to a common cell with at least six of its atoms to a layer, and never to a smaller one or a multiple of that, even where the two lattices match, so it usually meets the face at many different sites. The work of adhesion is the work to part them, or twice the metal's surface energy if that is less. The contact angle follows from it by the Young–Dupré equation.", "method": "r²SCAN+rVV10 with PAW at 450 eV, in the DFT code. The learned potential PET-MAD searched for the face's reconstruction and the film's placing, and DFT relaxed the lowest that it found, with the ceramic's lower half held and the film's outer layers rigid. There is no dipole correction. Each material's crystal and surface energy, and an insulator's band edges, were calculated once beforehand, and aren't among this design's timed runs.", "check_against_measurements": {"summary": "The work of adhesion was compared with published wetting, mostly read at second hand (Harding 1970, Ogino 1973, Li 1992, Gladkikh 2015, and others). Nearly all is of liquid drops, whose works were divided by 0.78, the median ratio of the liquids' measured tensions to the calculated surface energies. On 46 pairs, changes were 0.73 J/m² off, against 0.84 for predicting none, but changes of substrate alone were no better than predicting none, and Fe, Co and Ni on silica came out about 1 J/m² too low. So the least change is supported only for a change of metal. A single contact angle, fitted to all pairs, does better, at 0.60. Pairs that reacted in the laboratory were left out, though some are allowed here, such as Ti on MgO. The angle was not scored, and the height and the barrier are unchecked. Three pairs that were found later, on Y₂O₃ and BaTiO₃, were missed by 0.4 to 0.6 J/m², and leave those figures nearly as they are. Only 16 of the listed crystals were compared, so the rest are unchecked, as are films of Sb, Bi and compounds.", "properties": {"work of adhesion": {"bar": "missed, with an error in a change of 0.73 J/m² where at most 0.45 was allowed, and 73% of signs right where 80% were needed", "least_change_taken_as_resolved": "0.8 J/m²"}}, "failed": {"a work of adhesion's change between two substrates": "an error in a change of 0.68 J/m², against a bar of 0.45 and 0.60 for predicting no change"}}, "warnings": ["PET-MAD has no spin and distorts iron films, so this placing is little better than random. A defect left in the film can lower the work by about 0.25 J/m².", "The pair was screened for reactions by a potential with no spin, which can miss this metal's.", "There is no Hubbard U, and no spin unless the metal is a magnet, so electrons that pass to the oxide's cations are poorly described."], "work_of_adhesion_J_per_m2": 1.12, "work_to_part_J_per_m2": 1.12, "work_to_part_before_sides_relax_J_per_m2": 1.86, "work_to_part_by_PET_MAD_J_per_m2": 1.35, "given_back_as_sides_relax_J_per_m2": {"film": 0.11, "ceramic": 0.63}, "contact_angle_degrees": 127, "metal_surface_energy_J_per_m2": 2.84, "ceramic_surface_energy_mean_of_both_faces_J_per_m2": 1.03, "first_layer_above_highest_ceramic_atom_angstrom": 1.73, "first_layer_to_nearest_ceramic_atom": {"Fe–O": {"least_angstrom": 1.95, "mean_angstrom": 2.4, "film_atoms": 9, "film_atoms_near_the_least": 6, "near_means_within_angstrom": 0.35}, "Fe–Y": {"least_angstrom": 3.05, "mean_angstrom": 3.36, "film_atoms": 9, "film_atoms_near_the_least": 6, "near_means_within_angstrom": 0.35}, "Fe–Ta": {"least_angstrom": 2.97, "mean_angstrom": 3.62, "film_atoms": 9, "film_atoms_near_the_least": 3, "near_means_within_angstrom": 0.35}}, "in_the_top_angstrom_of_a_cell_of_the_bare_face": "2 O and 1 Y", "area_angstrom2": 53.7, "film_principal_strains": [0.0507, -0.0152], "angle_as_laid_between_film_shortest_in_plane_bond_and_face_shortest_repeat_degrees": 28.7, "k_mesh": [4, 3, 1], "electron_barrier_with_HSE06_edges_eV": 1.19, "ceramic_HSE06_gap_on_its_mesh_eV": 5.75, "barrier_range_over_the_middle_atoms_eV": 0.28, "barrier_definition": "The bulk's HSE06 conduction edge, lined up on the electrostatic potential at the slab's middle atoms, less the slab's r²SCAN+rVV10 Fermi level. The range is the span of those atoms' line-ups. That span is between single sites of a thin, relaxed slab, and isn't the mean's error. In 173 test designs the innermost atoms alone moved the mean by at most about 0.25 eV.", "bulk_HSE06_and_r2SCAN_edges_seconds_on_16_CPUs": 59, "crystals": ["YTaO₄ is indexed in P2/c, with a = 5.103 Å, b = 5.430 Å, c = 5.291 Å, β = 96.4°, as DFT relaxed it. It started from the Crystallography Open Database's entry 1535553, which PET-MAD relaxed first."], "structure_relaxed_by_PET_MAD": {"cell_angstrom": [[-4.72, -5.071, 0.0], [5.863, -5.071, 0.0], [0.0, 0.0, 28.452]], "elements": ["O", "O", "O", "O", "Y", "Y", "Ta", "Ta", "O", "O", "O", "O", "O", "O", "O", "O", "Ta", "Ta", "Y", "Y", "O", "O", "O", "O", "O", "O", "O", "O", "Y", "Y", "Ta", "Ta", "O", "O", "O", "O", "O", "O", "O", "O", "Ta", "Ta", "Y", "Y", "O", "O", "O", "O", "Fe", "Fe", "Fe", "Fe", "Fe", "Fe", "Fe", "Fe", "Fe", "Fe", "Fe", "Fe", "Fe", "Fe", "Fe", "Fe", "Fe", "Fe", "Fe", "Fe", "Fe", "Fe", "Fe", "Fe", "Fe", "Fe", "Fe", "Fe", "Fe", "Fe", "Fe", "Fe", "Fe", "Fe", "Fe", "Fe"], "positions_angstrom": [[-2.006, -3.627, 5.5], [3.285, -3.627, 5.5], [-0.068, -1.444, 5.5], [0.503, -6.514, 5.5], [-3.397, -5.071, 6.436], [1.894, -5.071, 6.436], [-1.037, -2.536, 6.614], [-0.466, -7.606, 6.614], [0.355, -3.753, 7.355], [0.927, -8.824, 7.355], [3.434, -6.388, 7.354], [-1.858, -6.388, 7.354], [0.771, -6.439, 8.155], [0.199, -1.368, 8.155], [-2.273, -3.702, 8.156], [3.018, -3.702, 8.156], [2.18, -7.606, 8.85], [1.609, -2.535, 8.85], [-0.751, -5.071, 9.198], [4.54, -5.071, 9.198], [2.843, -6.348, 10.042], [-2.448, -6.348, 10.042], [1.518, -8.864, 10.042], [0.946, -3.794, 10.042], [-1.725, -3.814, 11.019], [3.626, -3.783, 10.998], [-0.395, -1.276, 11.015], [0.189, -6.321, 11.019], [-3.415, -5.079, 11.767], [1.913, -5.062, 11.739], [-1.058, -2.552, 12.176], [-0.459, -7.584, 12.193], [0.416, -3.68, 12.828], [0.991, -8.741, 12.941], [3.36, -6.476, 12.898], [-1.91, -6.439, 12.943], [0.705, -6.414, 13.709], [0.206, -1.32, 13.655], [-2.244, -3.716, 13.764], [3.011, -3.777, 13.572], [2.181, -7.555, 14.36], [1.576, -2.612, 14.222], [-0.842, -5.152, 14.832], [4.562, -5.039, 14.631], [2.9, -6.265, 15.517], [-2.184, -6.818, 15.654], [1.385, -8.665, 15.674], [0.746, -3.756, 15.435], [0.164, -6.09, 17.692], [0.847, -3.655, 17.334], [-3.285, -6.247, 17.253], [2.123, -7.854, 17.536], [2.962, -5.355, 17.264], [-1.405, -7.923, 17.232], [-1.716, -4.388, 17.667], [4.948, -6.941, 17.405], [0.597, -9.642, 17.262], [-1.691, -6.413, 19.035], [-0.159, -4.448, 19.218], [0.546, -2.145, 19.125], [0.231, -8.091, 18.987], [1.856, -6.195, 19.146], [2.46, -3.868, 19.08], [2.219, -9.789, 19.003], [3.71, -7.833, 19.181], [4.377, -5.508, 19.124], [0.003, -5.8, 20.934], [0.925, -3.546, 20.934], [-2.873, -6.364, 20.934], [1.958, -7.49, 20.934], [2.879, -5.237, 20.934], [-0.918, -8.054, 20.934], [-1.951, -4.11, 20.934], [4.834, -6.927, 20.934], [1.036, -9.744, 20.934], [-1.435, -6.082, 22.952], [-0.513, -3.828, 22.952], [0.409, -1.575, 22.952], [0.52, -7.772, 22.952], [1.441, -5.518, 22.952], [2.363, -3.265, 22.952], [2.474, -9.462, 22.952], [3.396, -7.209, 22.952], [4.317, -4.955, 22.952]]}, "structure_relaxed_by_DFT": {"cell_angstrom": [[-4.72, -5.071, 0.0], [5.863, -5.071, 0.0], [0.0, 0.0, 28.452]], "elements": ["O", "O", "O", "O", "Y", "Y", "Ta", "Ta", "O", "O", "O", "O", "O", "O", "O", "O", "Ta", "Ta", "Y", "Y", "O", "O", "O", "O", "O", "O", "O", "O", "Y", "Y", "Ta", "Ta", "O", "O", "O", "O", "O", "O", "O", "O", "Ta", "Ta", "Y", "Y", "O", "O", "O", "O", "Fe", "Fe", "Fe", "Fe", "Fe", "Fe", "Fe", "Fe", "Fe", "Fe", "Fe", "Fe", "Fe", "Fe", "Fe", "Fe", "Fe", "Fe", "Fe", "Fe", "Fe", "Fe", "Fe", "Fe", "Fe", "Fe", "Fe", "Fe", "Fe", "Fe", "Fe", "Fe", "Fe", "Fe", "Fe", "Fe"], "positions_angstrom": [[-2.006, -3.627, 5.5], [3.285, -3.627, 5.5], [-0.068, -1.444, 5.5], [0.503, -6.514, 5.5], [-3.397, -5.071, 6.436], [1.894, -5.071, 6.436], [-1.037, -2.536, 6.614], [-0.466, -7.606, 6.614], [0.355, -3.753, 7.355], [0.927, -8.824, 7.355], [3.434, -6.388, 7.354], [-1.858, -6.388, 7.354], [0.771, -6.439, 8.155], [0.199, -1.368, 8.155], [-2.273, -3.702, 8.156], [3.018, -3.702, 8.156], [2.18, -7.606, 8.85], [1.609, -2.535, 8.85], [-0.751, -5.071, 9.198], [4.54, -5.071, 9.198], [2.843, -6.348, 10.042], [-2.448, -6.348, 10.042], [1.518, -8.864, 10.042], [0.946, -3.794, 10.042], [-1.701, -3.801, 10.974], [3.604, -3.786, 10.923], [-0.365, -1.27, 10.981], [0.16, -6.312, 10.969], [-3.387, -5.083, 11.785], [1.89, -5.043, 11.775], [-1.025, -2.545, 12.157], [-0.493, -7.606, 12.158], [0.389, -3.669, 12.87], [0.974, -8.762, 12.847], [3.408, -6.444, 12.868], [-1.916, -6.435, 12.908], [0.773, -6.389, 13.543], [0.224, -1.336, 13.662], [-2.3, -3.744, 13.618], [3.042, -3.753, 13.492], [2.164, -7.568, 14.236], [1.638, -2.55, 14.394], [-0.773, -5.071, 14.625], [4.537, -5.057, 14.546], [2.918, -6.378, 15.515], [-1.59, -7.004, 15.49], [1.179, -8.561, 15.523], [1.1, -4.114, 15.293], [0.07, -5.798, 17.484], [0.873, -3.579, 17.154], [-2.785, -6.388, 17.109], [2.118, -7.518, 17.2], [3.029, -5.245, 17.276], [-0.832, -8.045, 17.166], [-1.823, -4.146, 17.405], [4.966, -6.932, 17.242], [1.176, -9.768, 17.255], [-1.386, -6.094, 19.254], [-0.386, -3.826, 19.275], [0.526, -1.58, 19.202], [0.607, -7.78, 19.207], [1.57, -5.526, 19.254], [2.452, -3.276, 19.175], [2.546, -9.465, 19.252], [3.503, -7.213, 19.232], [4.421, -4.953, 19.222], [0.1, -5.798, 21.228], [1.022, -3.544, 21.228], [-2.776, -6.361, 21.228], [2.054, -7.488, 21.228], [2.976, -5.234, 21.228], [-0.822, -8.051, 21.228], [-1.854, -4.108, 21.228], [4.93, -6.925, 21.228], [1.132, -9.742, 21.228], [-1.338, -6.08, 23.246], [-0.416, -3.826, 23.246], [0.506, -1.572, 23.246], [0.616, -7.77, 23.246], [1.538, -5.516, 23.246], [2.46, -3.262, 23.246], [2.57, -9.46, 23.246], [3.492, -7.206, 23.246], [4.414, -4.953, 23.246]]}, "run_times": ["search of a film's placings with PET-MAD (84 atoms): 97 s on 16 vCPUs (AMD EPYC).", "r²SCAN+rVV10 relaxation of a slab, 6 runs (36 to 84 atoms): 114 to 1,537 s each on 16 vCPUs (AMD EPYC, Intel Xeon).", "r²SCAN+rVV10 levels of a slab (84 atoms): 160 s on 16 vCPUs (Intel Xeon)."]}